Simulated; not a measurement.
{"formula": "Tl9SmTe6", "space_group": "I4/m", "property": "vacancy", "of": {"defect": "Te vacancy", "site": ["Te", "8h", 0.1748, 0.6511, 0], "charge": 0}, "method": {"name": "r²SCAN+rVV10 supercell, relaxed in a fixed cell", "program": "our DFT code", "known_error": "In 25 pure metals the vacancy's energy was 0.3 eV from the measured one on average and up to 1.1 eV off, and five vacancies other than O's in compounds with a gap were 0.2 to 1.1 eV too low; no alloy or metallic compound was checked, and of magnetic compounds only two oxides, whose O vacancies were 0.3 and 0.9 eV too high."}, "notes": ["It is in a supercell of 64 atoms that repeats every 12.6 Å.", "The 4f electrons of Sm are held in the core, so a vacancy's electrons or holes can't change their number here. If they do in the real crystal, the vacancy takes less energy.", "In the compound the chemical potential of Te is at most its element's, and wherever it is lower, the vacancy costs less by as much.", "Only the neutral defect was calculated, though in a crystal with a gap a charged one may cost less.", "An element's sites are numbered in the order in which the structure lists them.", "The values leave out spin–orbit coupling.", "The remaining notes are on the crystal's structure and ground state.", "Sm is calculated as trivalent, with its 4f electrons held in the core, so their moment and levels are left out. Its PAW file is pslibrary's, regenerated with an added f projector that was set by agreement with VASP.", "Sm's empty 4f level may really lie below the conduction band, and narrow the gap.", "Without spin–orbit coupling, a narrow gap in r²SCAN+rVV10 of a compound of Sb, Te, Hg or Tl can be too wide as well as too narrow.", "With spin–orbit coupling a gap in r²SCAN+rVV10 is usually too narrow, so it needn't be nearer the real one than the gap without.", "The ground state's values with spin–orbit coupling are our DFT code's without it, plus the changes that VASP finds in r²SCAN, since our DFT code can't add it with our PAW files that hold 4f electrons in the core."], "caution": "The crystal's structure or ground state is in some doubt; see the notes after the results.", "values": {"formation_energy_with_its_atom_put_in_its_element_eV": 2.65, "element_as": "trigonal Te (space group P3_121)", "change_of_net_moment_without_4f_moments_muB": 0.0}, "structure": {"cell": {"a": 8.895, "c": 13.179}, "sites": [["Tl", "2a", 0, 0, 0], ["Tl", "16i", 0.1382, 0.3445, 0.1602], ["Sm", "2b", 0, 0, 0.5], ["Te", "4e", 0, 0, 0.2626], ["Te", "8h", 0.1748, 0.6511, 0]], "relaxed_in": "r²SCAN+rVV10", "starting_structure": "a calculated one from the Materials Project"}, "ground_state": {"method": "r²SCAN+rVV10", "program": "our DFT code", "energy_above_hull_meV_per_atom": 0, "magnetic_order_without_4f_moments": "none"}, "notes_on_the_results": {"notes": ["Of the sites that DFT relaxed, the cheapest is Te2. With no atom moved, it would take 2.99 eV in a run without spin, and perhaps far less with spin. The energy with no atom moved is rough, since it adds the gain by relaxing as found on the relaxation's coarser k-points.", "Relaxing moves the nearest atoms: 1 Sm by 0.31 Å outwards; 7 Tl by between 0.45 Å inwards and 0.16 Å outwards. The only distance that shortens by 0.4 Å or more, to under 3.6 Å, is Tl–Tl, from 4.22 to 3.53 Å.", "The crystal's gap in r²SCAN+rVV10 is 0.67 eV, and the vacancy leaves 2.0 electrons in it, about 0.4 eV above the valence band.", "The final run's finer k-points raised the vacancy's energy by 0.12 eV, which is included. A learned potential (PET-OMat) gave DFT its first guesses, and found no other low minimum by pushing the atoms around this vacancy. From the undistorted crystal, DFT reached the same energy. Also relaxed: Te1, 0.18 eV higher (its largest move is Tl's 0.81 Å and its highest filled level lies about 0.3 eV above the valence band).", "The remaining notes are on the crystal's structure and ground state.", "The ground state's band edges weren't searched for again with spin–orbit coupling, so its gap with that may be too wide."]}, "run_times": {"this_property": ["The learned potential PET-OMat, relaxations of a supercell with a vacancy (63 atoms, 2 defect positions): 54 s on 16 vCPUs (AMD EPYC).", "Our DFT code, r²SCAN+rVV10 relaxation in a fixed cell, 5 runs (4 k-points): from 38 s (64 atoms, 5 steps) to 61 s (63 atoms, 10 steps) on 16 vCPUs (AMD EPYC), summing to 4.1 min.", "Our DFT code, r²SCAN+rVV10 single point, 13 runs: from 10 s (16 atoms, 108 k-points) to 1.7 min (63 atoms, 3×3×3 k-mesh) on 16 vCPUs (AMD EPYC), summing to 11 min.", "Our DFT code, r²SCAN+rVV10 single point (16 atoms, 16 k-points): 9 s on 4 vCPUs (AMD EPYC).", "Together these used 4.2 vCPU-hours.", "Its runs, timed or not, include those on the perfect crystal, but not any shared ones behind its element's energy."]}}